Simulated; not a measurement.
{"formula": "Ac(CN2)F", "space_group": "P2_1/m", "property": "band gap", "method": {"name": "HSE06, without phonons or spin–orbit coupling, but for the values that name the coupling", "program": "dft"}, "notes": ["The change that spin–orbit coupling makes to the gap is from HSE06 made self-consistent with it.", "Coordinates of k are in the reciprocal axes of the conventional cell."], "values": {"band_gap_eV": 4.7, "gap_type": "indirect", "valence_top_at": "zone-boundary point k = (0.5, 0, −0.5)", "conduction_bottom_at": "zone-boundary point k = (0.5, 0, 0)", "least_direct_gap_eV": 4.93, "least_direct_gap_at": "zone-boundary point k = (0.5, 0, 0)", "band_gap_with_spin_orbit_eV": 4.66, "least_direct_gap_with_spin_orbit_eV": 4.93}, "structure": {"cell": {"a": 5.453, "b": 4.159, "c": 6.683, "beta": 104.74}, "sites": [["Ac", "2e", 0.1883, 0.25, 0.2978], ["C", "2e", 0.3336, 0.25, 0.8151], ["N", "2e", 0.1514, 0.25, 0.8919], ["N", "2e", 0.5066, 0.25, 0.7283], ["F", "2e", 0.8346, 0.25, 0.4735]], "relaxed_in": "r²SCAN", "starting_structure": "a calculated one from the Alexandria database"}, "ground_state": {"method": "r²SCAN", "program": "dft", "energy_above_hull_meV_per_atom": 7, "band_gap_eV": 3.95, "band_gap_with_spin_orbit_eV": 3.92, "magnetic_order": "none"}, "notes_on_the_results": {"notes": ["The remaining notes are on the crystal's structure and ground state.", "The crystal lies 7 meV per atom above another structure of this formula, one built by analogy with a form of LaCN₂F, in space group Cmcm."], "on_the_method": {"known_error": "In our tests on ten ionic halides to which it gave 4 to 6 eV, HSE06 was 1.1 to 2.6 eV narrower than the measured band gap."}}, "run_times": {"this_property": ["HSE06 single point with band energies, 2 runs (10 atoms): 18 s (36 k-points, bands at 5 k-points) and 18 s (24 k-points, bands at 2 k-points) on 16 vCPUs (Intel Xeon).", "HSE06+SOC single point with band energies (10 atoms, 24 k-points, bands at 2 k-points): 3.9 min on 32 vCPUs (Intel Xeon).", "Together these used 2.3 vCPU-hours."]}}